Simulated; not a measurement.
{"formula": "MoO3", "space_group": "P6_3/m", "property": "point defect", "of": {"defect": "interstitial Li"}, "method": {"name": "HSE06 supercell at one k-point, with the atoms held where r²SCAN left them after a search in PBEsol, and corrected for its size", "program": "VASP 6.6.1, with our DFT code for the band gap and the permittivities, and pydefect 0.10.1 for the correction"}, "notes": ["Charges from +1 to −1 were calculated, in a supercell of 72 atoms whose images lie 10.7 Å apart. There, at one mean-value k-point, away from Γ, VASP relaxed six defect structures with PBEsol, and then, with r²SCAN, the best at each charge that the defect held. A relaxation stops, often at its first step in the second functional, once it is predicted to gain under 4 meV more in the first or 8 meV in the second, and that gain is counted. One that runs out of steps may have up to 50 meV left. The size correction (after Kumagai and Oba) uses a static permittivity of 7.7 to 15.1 by axis.", "Only its likeliest places were calculated, so a lower one may have been missed. Only the nearest neighbours are listed, so longer bonds may be left out.", "In such a compound of Mo, HSE06's gap may be too wide as well as too narrow, and the levels' depths err with it.", "The remaining notes are on the crystal's structure and ground state.", "In a wide-gap oxide of Ti, V, Nb, Ta, Mo or W, the gap in r²SCAN is typically 0 to 15% below the measured edge of absorption, by our tests."], "caution": "Some of these results are doubtful; see the notes after them.", "values": {"host_band_gap_eV": 4.32, "stable_charges": [1, 0], "further_charges_may_be_stable": true, "transition_levels": [{"charges": "+1/0", "above_valence_band_eV": null, "below_conduction_band_eV": null}]}, "structure": {"cell": {"a": 10.745, "c": 3.692}, "sites": [["Mo", "6h", 0.1086, 0.461, 0.25], ["O", "6h", 0.0141, 0.2818, 0.25], ["O", "6h", 0.2153, 0.7155, 0.25], ["O", "6h", 0.5013, 0.422, 0.25]], "relaxed_in": "r²SCAN", "starting_structure": "a calculated one from the Open Quantum Materials Database"}, "ground_state": {"method": "r²SCAN", "program": "our DFT code", "energy_above_hull_meV_per_atom": 45, "magnetic_order": "none"}, "notes_on_the_results": {"notes": ["VASP then ran HSE06 on two of the defect's structures and on the perfect cell, with the atoms held. Those are the states that were stable in r²SCAN or might become so, and the hybrid hasn't tested any other charge. The valence-band top is the perfect cell's highest level, moved by r²SCAN's step from its k-point to the true top, and the gap of 4.3 eV is HSE06's by our DFT code.", "As the Fermi level rises through the gap, the defect's charge goes from +1 to 0. (+1/0) isn't settled: at a charge of 0, the study in r²SCAN, with self-interaction taken out, traps its electron, and the hybrid binds it less than that study does, and by under 0.6 eV if at all, on a structure from that study. It isn't known whether the defect can turn negative.", "Counting from the valence-band top, the study from r²SCAN's energies, in the same gap, has (+1/0) at 3.48 eV. That study's energy at a charge of 0 isn't plain r²SCAN's, whose self-interaction tends to spread a carrier. The trapped electron's energy is taken from its orbital, as calculated in the same structure without that carrier.", "At a charge of +1, it has 3 O at 2.01 Å.", "With self-interaction taken out, the study in r²SCAN traps an electron 0.84 eV from the conduction-band bottom, at a charge of 0. Methods can differ by half an eV or more on such a carrier, even on one structure.", "These further numbers aren't settled. A state at a charge of 0 isn't counted, since a carrier is bound less than in r²SCAN with its self-interaction taken out. If it is counted, then by HSE06's own states, at +1 and 0, (+1/0) lies 0.41 eV below the conduction-band bottom.", "No starting structure put a second electron into the first one's distortion, so a state with two may lie lower than any here, which would deepen its level or add one.", "The remaining notes are on the crystal's structure and ground state.", "The crystal lies 45 meV per atom above another structure of this formula, one from the Materials Project in space group P2_1/c.", "Another structure of this formula, a measured one (COD 9014987) in space group Pnma, lies 17 meV per atom below the crystal."], "on_the_method": {"known_error": "This sort of defect wasn't checked systematically, but donors' levels deeper than 0.1 eV were 0.3 eV from measured ones on average, and anion vacancies' 0.5 eV."}}, "run_times": {"this_property": ["Our DFT code, r²SCAN single point (24 atoms, 54 k-points): 16 s on 4 vCPUs (Intel Xeon).", "Our DFT code, HSE06 single point with band energies, 2 runs (24 atoms, 20 k-points): 56 s (bands at 1 k-point) and 1.8 min (bands at 2 k-points) on 16 vCPUs (Intel Xeon).", "Our DFT code, r²SCAN single point with band energies (24 atoms, 72 k-points, bands at 4 k-points): 12 s on 4 vCPUs (Intel Xeon).", "Our DFT code, r²SCAN DFPT Γ-point phonons, permittivity and Born charges with their ground state (24 atoms, 54 k-points, further k-points of its own for the field's response): 58 s on 16 vCPUs (AMD EPYC).", "pydefect, finite-size charge corrections, 14 runs: 2 to 4 s each on 4 vCPUs (Intel Xeon), summing to 37 s.", "Its runs, timed or not, include those on the perfect crystal, and the semilocal search for the defect's structures."]}}